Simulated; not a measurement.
{"formula": "Cu2CdGeSe2S2", "space_group": "Fmm2", "property": "point defect", "of": {"defect": "F on Se's site"}, "method": {"name": "HSE06 supercell at one k-point, with the atoms held where r²SCAN left them after a search in PBEsol, and corrected for its size", "program": "VASP 6.6.1, with our DFT code for the band gap and the permittivities, and pydefect 0.10.1 for the correction"}, "notes": ["Only the nearest neighbours are listed, so longer bonds may be left out.", "The remaining notes are on the crystal's structure and ground state.", "r²SCAN puts Cu's and Ag's filled d levels too high, so such a compound's gap is typically 0.6 to 1.1 eV too narrow, and can close."], "caution": "Some of these results are doubtful; see the notes after them.", "values": {"host_band_gap_eV": 1.22, "stable_charges": [1, -1], "transition_levels": [{"charges": "+1/-1", "above_valence_band_eV": 0.93, "below_conduction_band_eV": 0.29}]}, "structure": {"cell": {"a": 7.944, "b": 7.976, "c": 10.792}, "sites": [["Cu", "8b", 0.25, 0.25, 0], ["Cd", "4a", 0, 0, 0.228], ["Ge", "4a", 0, 0, 0.7329], ["Se", "8c", 0, 0.2324, 0.8714], ["S", "8d", 0.2248, 0, 0.6024]], "relaxed_in": "r²SCAN", "starting_structure": "a calculated one from the Open Quantum Materials Database"}, "ground_state": {"method": "r²SCAN", "program": "our DFT code", "energy_above_hull_meV_per_atom": 16, "magnetic_order": "none"}, "notes_on_the_results": {"notes": ["Charges from +1 to −1 were calculated, in a supercell of 48 atoms whose images lie 10.4 Å apart. There, at one mean-value k-point, away from Γ, VASP relaxed eleven defect structures with PBEsol, and then, with r²SCAN, the best at each charge that the defect held. A relaxation stops, often at its first step in the second functional, once it is predicted to gain under 4 meV more in the first or 8 meV in the second, and that gain is counted. One that runs out of steps may have up to 50 meV left. The size correction (after Kumagai and Oba) uses a static permittivity of 11.3 to 11.8 by axis, from our DFT code's perturbation theory with r²SCAN. That functional gives this crystal a direct gap of only 0.48 eV, so the permittivity is a rough one, from a coarse k-mesh that avoids the points of high symmetry.", "VASP then ran HSE06 on three of the defect's structures and on the perfect cell, with the atoms held. Those are the states that were stable in r²SCAN or might become so, and the hybrid hasn't tested any other charge. The valence-band top is the perfect cell's highest level, moved by r²SCAN's step from its k-point to the true top, and the gap of 1.2 eV is HSE06's by our DFT code.", "As the Fermi level rises through the gap, the defect's charge goes from +1 to −1. (+1/−1) lies 0.93 eV above the valence-band top and 0.29 eV below the conduction-band bottom. It takes more than one electron at once (negative U), and there the charge 0 lies 0.28 eV higher by a hydrogen-like estimate.", "Counting from the valence-band top, the study from r²SCAN's energies, in the same gap, has (+1/−1) at 0.80 eV.", "At a charge of +1, it has 1 Ge at 1.83 Å and 1 Cd at 2.50 Å, where Se had 1 Ge at 2.38 Å, 2 Cu at 2.43 Å and 1 Cd at 2.64 Å (of which 2 Cu are now 3.54 Å away), and lies 0.9 Å off the site. At a charge of −1, it has 2 Cu at 2.17 Å and 1 Cd at 2.28 Å, where Se had 1 Ge at 2.38 Å, 2 Cu at 2.43 Å and 1 Cd at 2.64 Å (of which 1 Ge is now 2.95 Å away), and lies 0.9 Å off the site."], "on_the_method": {"known_error": "Twenty donors' levels were 0.13 eV from measured ones on average, but the eight deeper than 0.1 eV were 0.3 off and the worst 1.2."}}, "run_times": {"this_property": ["Our DFT code, r²SCAN single point (8 atoms, 4×4×4 k-mesh): 10 s on 4 vCPUs (Intel Xeon).", "Our DFT code, HSE06 single point with band energies (8 atoms, 5×5×5 k-mesh, bands at 2 k-points): 1.7 min on 16 vCPUs (Intel Xeon).", "Our DFT code, r²SCAN single point with band energies (8 atoms, 5×5×5 k-mesh, bands at 4 k-points): 13 s on 4 vCPUs (Intel Xeon).", "Our DFT code, r²SCAN DFPT permittivity and Born charges with their ground state (8 atoms, 4×4×4 k-mesh): 14 min on 4 vCPUs (Intel Xeon).", "Our DFT code, r²SCAN DFPT Γ-point phonons with their ground state (8 atoms, 4×4×4 k-mesh): 67 s on 16 vCPUs (Intel Xeon).", "pydefect, finite-size charge corrections, 12 runs: 2 s each on 4 vCPUs, summing to 24 s.", "Its runs, timed or not, include those on the perfect crystal, and the semilocal search for the defect's structures."]}}